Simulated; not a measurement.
{"formula": "Ni15Ge4Si", "space_group": "P4/mmm", "property": "magnetic ground state among collinear orders", "method": {"name": "r²SCAN", "program": "dft", "known_error": "On metals of V to Ni other than oxides and halides in our tests, it told rightly whether a magnet has a net moment or is an antiferromagnet in 82 of 96, made strong magnets' net moments 14% too large on average, and gave moments to 13 of 22 that have no magnetic order. Its competing phases and elements may have used any of our builds. Put on one zero, their energies agreed within 0.13 meV per atom in nine of ten, but about one magnetic run in fifty ended in another state."}, "notes": ["The moments are spins alone, and a site's is that within a sphere whose radius is about 0.4 of its atom's shortest bond.", "A label such as Ni1 counts that element's sites, in the structure's order."], "caution": "Some of these results are doubtful; see the notes after them.", "structure": {"cell": {"a": 3.519, "c": 17.596}, "sites": [["Ni", "1a", 0, 0, 0], ["Ni", "2e", 0, 0.5, 0.5], ["Ni", "2g", 0, 0, 0.1975], ["Ni", "2g", 0, 0, 0.3992], ["Ni", "4i", 0, 0.5, 0.0961], ["Ni", "4i", 0, 0.5, 0.2984], ["Ge", "2h", 0.5, 0.5, 0.1978], ["Ge", "2h", 0.5, 0.5, 0.3993], ["Si", "1c", 0.5, 0.5, 0]], "relaxed_in": "r²SCAN", "starting_structure": "a calculated one from the Alexandria database"}, "values": {"magnetic_order": "ferromagnetic", "kind_of_order_is_decided_in_this_method": false, "net_moment_μB_per_formula_unit": 0.57, "magnetisation_T": 0.03, "site_moments_μB": {"Ni1": 0.09, "Ni2": 0.03, "Ni3": 0.04, "Ni5": 0.06, "Ni6": 0.04}, "spin_polarisation_at_fermi_level_percent": -36, "list_of_orders": [{"order": "parallel spins", "energy_meV_per_magnetic_atom": 0}, {"order": "no moments", "energy_meV_per_magnetic_atom": 0.6}]}, "ground_state": {"method": "r²SCAN", "program": "dft", "energy_above_hull_meV_per_atom": 0}, "notes_on_the_results": {"notes": ["By their coarse meshes of k-points, the list's energies can be several meV off.", "The polarisation is averaged over about 0.1 eV, and is negative since it favours the minority spin.", "The magnetic order is undecided, since the lowest states are too close to rank with confidence. One of them has no moments, and the values are for another. DFT often gives a metal weak moments that the real one lacks, so this one's may not be real.", "This is the lowest state found from 11 collinear starts. The list's distances and energies, per magnetic atom, are from rougher runs with fewer k-points, on the structure relaxed from parallel spins. With the full k-points, and relaxed only where that promised a gain, the best other state lies 0.7 meV per magnetic atom higher. The atoms that count as magnetic here are 1/3 of the Ni."]}}